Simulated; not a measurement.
{"formula": "SrCaSi3", "space_group": "Cmcm", "property": "relaxed structure and formation energy", "method": {"name": "r²SCAN", "program": "dft", "known_error": "On alloys and other crystals with few anions or none in our tests, it missed measured formation enthalpies by 0.05 eV per atom and volumes by 1.5% on average. Its competing phases and elements may have used any of our builds. Put on one zero, their energies agreed within 0.13 meV per atom in nine of ten, but about one magnetic run in fifty ended in another state."}, "notes": ["A learned potential took the relaxation's first steps, and DFT finished it. No distortion of lower symmetry was looked for, except any that an order of spins or orbitals brings, so the crystal may be unstable against one.", "The hull is built from a list of measured and predicted phases of these elements, in the same method. Most of those were relaxed by a learned potential and then loosely by DFT, which in a few left the potential's cell as it was.", "The states at the Fermi level are averaged over about 0.1 eV.", "A label such as Si1 counts that element's sites, in the structure's order.", "The formation energy is relative to fcc Sr (ferromagnetic in r²SCAN, unlike the real metal; the moments lower that metal by about 8 meV per Sr atom), fcc Ca and diamond Si.", "Our list of phases has no other structure of this formula, so none was compared."], "structure": {"cell": {"a": 4.671, "b": 25.048, "c": 3.949}, "sites": [["Sr", "4c", 0, 0.0732, 0.25], ["Ca", "4c", 0, 0.7973, 0.25], ["Si", "4c", 0, 0.3789, 0.25], ["Si", "4c", 0, 0.4751, 0.25], ["Si", "4c", 0, 0.6755, 0.25]], "relaxed_in": "r²SCAN", "before_relaxation": {"source": "a calculated one from the Alexandria database", "space_group": "Cmcm", "cell": {"a": 4.659, "b": 25.13, "c": 3.965}, "sites": [["Sr", "4c", 0, 0.0729, 0.25], ["Ca", "4c", 0, 0.7972, 0.25], ["Si", "4c", 0, 0.379, 0.25], ["Si", "4c", 0, 0.475, 0.25], ["Si", "4c", 0, 0.6757, 0.25]]}}, "values": {"formation_energy_eV_per_atom": -0.478, "energy_above_hull_meV_per_atom": 25, "cohesive_energy_eV_per_atom": 4.05, "band_gap_eV": 0.0, "states_at_fermi_level_per_eV_per_atom": 0.38, "unenhanced_sommerfeld_coefficient_mJ_per_K2_per_mol_of_atoms": 0.89, "density_g_per_cm3": 3.05, "volume_Å3_per_atom": 23.1, "magnetic_order": "none", "dimensions_of_bonding": 3, "is_polar": false, "nearest_neighbours_Å": {"Si–Si": 2.34, "Ca–Si": 3.05, "Sr–Si": 3.29}, "neighbours": {"Sr": "12 Si (8 at 3.29, 2 at 3.39 and 2 at 3.47 Å), 2 Ca at 3.80 Å and 2 Sr at 3.95 Å", "Ca": "7 Si (1 at 3.05, 2 at 3.10 and 4 at 3.13 Å) and 2 Sr at 3.80 Å", "Si1": "3 Si (2 at 2.40 and 1 at 2.41 Å), 2 Ca at 3.10 Å and 4 Sr at 3.29 Å", "Si2": "3 Si (2 at 2.34 and 1 at 2.41 Å) and 6 Sr (4 at 3.29 and 2 at 3.39 Å)", "Si3": "2 Si at 2.40 Å (111° apart), 5 Ca (1 at 3.05 and 4 at 3.13 Å) and 2 Sr at 3.47 Å"}, "shortest_distances_of_other_pairs_Å": {"Ca–Ca": 3.87}, "lowest_mixture_of_other_formulas": [{"formula": "Sr2Ca3Si7", "space_group": "P-62m", "share_of_atoms": 0.8, "formation_energy_eV_per_atom": -0.522, "structure_is_by_analogy": true}, {"formula": "SrSi2", "space_group": "P4_132", "share_of_atoms": 0.2, "formation_energy_eV_per_atom": -0.424, "structure_is_from": "the Materials Project"}], "energy_above_that_mixture_meV_per_atom": 25}, "notes_on_the_results": {"notes": ["The relaxed crystal is itself among the listed phases, one from Alexandria.", "No moments survive from a start with parallel spins."]}, "run_times": {"relaxation_and_ground_state": ["The learned potential PET-MAD, first guess at the structure, which DFT may not use (10 atoms): 12 s on 4 vCPUs (Intel Xeon).", "r²SCAN single point, 4 runs (10 atoms): from 7 s (140 k-points, light settings) to 34 s (384 k-points) on 4 vCPUs, summing to 67 s.", "r²SCAN relaxation (10 atoms, 168 k-points, 5 steps): 27 s on 4 vCPUs (Intel Xeon Platinum 8488C).", "r²SCAN single point with band energies (10 atoms, 200 k-points, bands at 198 k-points): 23 s on 4 vCPUs (Intel Xeon 6975P-C).", "Together these used 8.6 vCPU-minutes."]}}